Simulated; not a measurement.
{"formula": "Ba2AlS4", "space_group": "P-1", "property": "electric field gradients and quadrupole couplings", "method": {"name": "r²SCAN+rVV10", "program": "dft", "known_error": "In our tests on 74 crystals, 83 quadrupole couplings of various elements lay typically 10% from the measured ones, and within 25% four times in five, though small ones can be far off."}, "notes": ["The gradients are for atoms at rest. Vzz is the tensor's principal value of largest size. A coupling is the size of eQVzz/h, for the isotope's tabulated quadrupole moment Q (Stone, IAEA, INDC(NDS)-0833, 2021). A site's number counts its element's sites in the structure's order.", "The remaining notes are on the crystal's structure and ground state.", "The gap in r²SCAN+rVV10 is typically 20 to 30% too narrow, by our tests."], "caution": "Some of these results are doubtful; see the notes after them.", "values": {"sites": {"Ba1": {"Vzz_1e21_V_per_m2": -3.21, "asymmetry": 0.84, "isotope": "137Ba", "quadrupole_coupling_size_MHz": 18.3, "highest_NQR_line_MHz": 10.2}, "Ba2": {"Vzz_1e21_V_per_m2": 9.11, "asymmetry": 0.79, "isotope": "137Ba", "quadrupole_coupling_size_MHz": 52.0, "highest_NQR_line_MHz": 28.6}, "Ba3": {"Vzz_1e21_V_per_m2": 4.35, "asymmetry": 0.21, "isotope": "137Ba", "quadrupole_coupling_size_MHz": 24.8, "highest_NQR_line_MHz": 12.5}, "Ba4": {"Vzz_1e21_V_per_m2": -6.1, "asymmetry": 0.75, "isotope": "137Ba", "quadrupole_coupling_size_MHz": 34.8, "highest_NQR_line_MHz": 19.0}, "Al1": {"Vzz_1e21_V_per_m2": 1.55, "asymmetry": 0.85, "Vzz_axis": "at 89° to its shortest bond (to S)", "isotope": "27Al", "quadrupole_coupling_size_MHz": 5.5, "highest_NQR_line_MHz": 1.49}, "Al2": {"Vzz_1e21_V_per_m2": -1.95, "asymmetry": 0.57, "Vzz_axis": "at 12° to its shortest bond (to S)", "isotope": "27Al", "quadrupole_coupling_size_MHz": 6.93, "highest_NQR_line_MHz": 1.97}, "S1": {"Vzz_1e21_V_per_m2": 27.2, "asymmetry": 0.01, "isotope": "33S", "quadrupole_coupling_size_MHz": 45.7, "highest_NQR_line_MHz": 22.8}, "S2": {"Vzz_1e21_V_per_m2": 5.52, "asymmetry": 0.77, "isotope": "33S", "quadrupole_coupling_size_MHz": 9.26, "highest_NQR_line_MHz": 5.07}, "S3": {"Vzz_1e21_V_per_m2": 5.51, "asymmetry": 0.58, "isotope": "33S", "quadrupole_coupling_size_MHz": 9.25, "highest_NQR_line_MHz": 4.87}, "S4": {"Vzz_1e21_V_per_m2": 4.95, "asymmetry": 0.13, "isotope": "33S", "quadrupole_coupling_size_MHz": 8.3, "highest_NQR_line_MHz": 4.16}, "S5": {"Vzz_1e21_V_per_m2": 4.52, "asymmetry": 0.24, "isotope": "33S", "quadrupole_coupling_size_MHz": 7.58, "highest_NQR_line_MHz": 3.83}, "S6": {"Vzz_1e21_V_per_m2": 5.46, "asymmetry": 0.15, "isotope": "33S", "quadrupole_coupling_size_MHz": 9.16, "highest_NQR_line_MHz": 4.6}, "S7": {"Vzz_1e21_V_per_m2": 5.2, "asymmetry": 0.62, "isotope": "33S", "quadrupole_coupling_size_MHz": 8.73, "highest_NQR_line_MHz": 4.63}, "S8": {"Vzz_1e21_V_per_m2": 27.3, "asymmetry": 0.01, "isotope": "33S", "quadrupole_coupling_size_MHz": 45.8, "highest_NQR_line_MHz": 22.9}}}, "structure": {"cell": {"a": 6.19, "b": 9.874, "c": 12.732, "alpha": 104.14, "beta": 90.32, "gamma": 91.25}, "sites": [["Ba", "2i", 0.2361, 0.0753, 0.384], ["Ba", "2i", 0.2502, 0.4209, 0.1026], ["Ba", "2i", 0.255, 0.9017, 0.853], ["Ba", "2i", 0.2567, 0.6239, 0.4735], ["Al", "2i", 0.1779, 0.8023, 0.1182], ["Al", "2i", 0.3188, 0.2021, 0.6965], ["S", "2i", 0.076, 0.3456, 0.3127], ["S", "2i", 0.1849, 0.2313, 0.8648], ["S", "2i", 0.235, 0.3305, 0.584], ["S", "2i", 0.2455, 0.0231, 0.1155], ["S", "2i", 0.2555, 0.6486, 0.9647], ["S", "2i", 0.2677, 0.9717, 0.6117], ["S", "2i", 0.3182, 0.7469, 0.2682], ["S", "2i", 0.4159, 0.3446, 0.3136]], "relaxed_in": "r²SCAN+rVV10", "starting_structure": "a guess, made by putting other elements into another crystal's structure, and relaxing or resizing it with learned potentials"}, "ground_state": {"method": "r²SCAN+rVV10", "program": "dft", "energy_above_hull_meV_per_atom": 0, "magnetic_order": "none"}, "notes_on_the_results": {"notes": ["By Löwdin's projections, Al1's p orbital along the axis of Vzz holds 0.53 electrons, and the two across it 0.57 each on average; Al2's p orbital along the axis of Vzz holds 0.58 electrons, and the two across it 0.53 each on average. These counts move charge from anions to cations, so they compare only between sites with like neighbours, and to about 0.03 electron. In our tests an imbalance of under 0.2 electron followed the gradient poorly.", "Where the asymmetry is near 1, Vzz's sign and axis say little."]}, "run_times": {"this_property": ["r²SCAN+rVV10 single point with electric field gradients (28 atoms, 60 k-points): 26 s on 16 vCPUs (AMD EPYC).", "r²SCAN+rVV10 single point (28 atoms, 60 k-points): 38 s on 16 vCPUs (AMD EPYC).", "Together these used 17 vCPU-minutes."]}}